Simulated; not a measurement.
{"formula": "C9H12INO3", "space_group": "P2_1", "property": "refractive index and optical absorption", "method": {"name": "r²SCAN+rVV10 by independent particles, moved to HSE06's gap, without excitons, local fields, phonons or spin–orbit coupling", "program": "dft", "known_error": "In our tests on three crystals of molecules or rare-gas atoms the refractive index was 6 to 9% too high, partly because their relaxed cells are denser than the measured ones."}, "notes": ["If p, d or f levels of I form a band edge, spin–orbit coupling mixes them, which can brighten a weak or forbidden transition, though not one that parity forbids.", "The onsets rest on HSE06's gap, which is too narrow in such crystals, and leave out excitons, which lower a real edge and so take back much of that error, or reverse it. In our two tests, that gap lay 0.3 and 0.4 eV above the measured edge of absorption.", "Coordinates of k are in the reciprocal axes of the conventional cell.", "The remaining notes are on the crystal's structure and ground state.", "In a crystal of molecules, the gap in r²SCAN+rVV10 was typically 35 to 45% narrower than by G₀W₀ in our tests."], "caution": "Some of these results are doubtful; see the notes after them.", "structure": {"cell": {"a": 6.143, "b": 5.253, "c": 16.278, "beta": 96.08}, "sites": [["C", "2a", 0.0081, 0, 0.1163], ["C", "2a", 0.042, 0.299, 0.2303], ["C", "2a", 0.1242, 0.1891, 0.1621], ["C", "2a", 0.1587, 0.7135, 0.7475], ["C", "2a", 0.1578, 0.5146, 0.2774], ["C", "2a", 0.1922, 0.4206, 0.8606], ["C", "2a", 0.2085, 0.4631, 0.3706], ["C", "2a", 0.2767, 0.5245, 0.7921], ["C", "2a", 0.4252, 0.3209, 0.3897], ["H", "2a", 0.0739, 0.9178, 0.0631], ["H", "2a", 0.0526, 0.6836, 0.2705], ["H", "2a", 0.0794, 0.3461, 0.3925], ["H", "2a", 0.0515, 0.7757, 0.418], ["H", "2a", 0.2275, 0.7979, 0.6951], ["H", "2a", 0.2797, 0.2531, 0.1435], ["H", "2a", 0.2786, 0.6842, 0.4766], ["H", "2a", 0.287, 0.2071, 0.5616], ["H", "2a", 0.3096, 0.4724, 0.6003], ["H", "2a", 0.3005, 0.8469, 0.3902], ["H", "2a", 0.3086, 0.5633, 0.2507], ["H", "2a", 0.433, 0.4643, 0.7738], ["O", "2a", 0.2049, 0.3663, 0.5656], ["O", "2a", 0.4218, 0.9239, 0.5651], ["O", "2a", 0.4353, 0.1053, 0.3565], ["N", "2a", 0.2112, 0.7064, 0.4166], ["I", "2a", 0.371, 0.1385, 0.9307]], "relaxed_in": "r²SCAN+rVV10", "starting_structure": "a measured one from the Crystallography Open Database"}, "values": {"refractive_index_at_long_wavelengths": 1.76, "electronic_permittivity": 3.09, "refractive_index_at_589_nm": 1.8, "refractive_index_at_589_nm_by_polarisation": {"at 33° from c": 1.76, "along b": 1.81, "at 39° from a": 1.82}, "birefringence_at_long_wavelengths": 0.055, "birefringence_at_589_nm": 0.065, "abbe_number": 26, "onset_of_direct_absorption_at_1_per_μm_eV": 4.74, "onset_above_band_gap_eV": 0.02, "onset_of_direct_absorption_at_10_per_μm_eV": 4.75, "direct_absorption_at_589_nm_per_μm": 0, "efficiency_of_an_ideal_solar_cell_0.5_μm_thick_by_direct_absorption_percent": 0.0}, "ground_state": {"method": "r²SCAN+rVV10", "program": "dft", "energy_above_hull_meV_per_atom": 173, "magnetic_order": "none"}, "notes_on_the_results": {"notes": ["Every transition is moved up by 0.79 eV, which makes the least direct gap 4.74 eV, as in HSE06. That is also its band gap, to within 0.02 eV.", "The transition across r²SCAN+rVV10's least direct gap, at a point near k = (0.4, 0, 0.33), is weak: its Kane energy 2|p|²/m is 0.60 eV, as a mean over polarisations. The first transition at that point whose mean Kane energy is 1 eV or more lies 0.76 eV higher. But absorption is strong just above that gap, so the transition across the least direct gap doesn't describe the edge.", "The polarisations' onsets lie close together: their spread, from where one reaches 1 per μm to where all do, is 0.06 eV.", "Up to 12 eV, the mean ε₂, smoothed by 0.1 eV, has 5 peaks, of which the lowest in energy and the most prominent are 3.5 at 5.5 eV, 2.6 at 6.1 eV, 2.4 at 7.6 eV and 2.6 at 9.5 eV.", "Spin–orbit coupling, which is left out, narrows the least direct gap by 0.08 eV, and may move the onsets by as much."]}, "run_times": {"this_property": ["HSE06 single point with band energies (52 atoms, 12 k-points, bands at 8 k-points): 59 s on 16 vCPUs (AMD EPYC).", "r²SCAN+rVV10 single point with independent-particle optics (52 atoms, 40 k-points, 20-point k-mesh for the optics, 214 bands, k·p interpolation between the k-points): 80 s on 16 vCPUs (Intel Xeon).", "r²SCAN+rVV10 single point with independent-particle optics (52 atoms, 40 k-points, 1 k-point for the optics, 79 empty bands): 68 s on 16 vCPUs (Intel Xeon).", "Together these used 55 vCPU-minutes."]}}